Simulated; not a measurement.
{"formula": "CuSe2O5", "space_group": "P2_1/c", "property": "magnetic ground state among collinear orders", "method": {"name": "r²SCAN+U (U = 3 eV on Cu)", "program": "dft", "known_error": "It can choose the wrong order, or give one to a crystal that really has none, and on three antiferromagnets of divalent Cu in our tests, r²SCAN with a U made the strongest coupling 1.3 to 1.9 times the measured one. Its competing phases and elements may have used any of our builds. Put on one zero, their energies agreed within 0.13 meV per atom in nine of ten, but about one magnetic run in fifty ended in another state."}, "notes": ["The moments are spins alone, and a site's is that within a sphere whose radius is about 0.4 of its atom's shortest bond.", "A label such as O1 counts that element's sites, in the structure's order.", "In our tests on ten oxides and oxychlorides of divalent Cu, the gap in r²SCAN with a U missed measured ones by 0.4 eV on average, and was from 1.0 too narrow to 0.4 too wide."], "caution": "Some of these results are doubtful; see the notes after them.", "structure": {"cell": {"a": 7.023, "b": 8.85, "c": 7.583, "beta": 108.3}, "sites": [["Cu", "4e", 0.1705, 0.0173, 0.2033], ["Se", "4e", 0.1635, 0.6884, 0.0283], ["Se", "4e", 0.3827, 0.2053, 0.9304], ["O", "4e", 0.0236, 0.6118, 0.8285], ["O", "4e", 0.1111, 0.6251, 0.4929], ["O", "4e", 0.2208, 0.1521, 0.4161], ["O", "4e", 0.3902, 0.6845, 0.9567], ["O", "4e", 0.382, 0.1188, 0.1275]], "relaxed_in": "r²SCAN+U (U = 3 eV on Cu)", "starting_structure": "a calculated one from the Open Quantum Materials Database"}, "values": {"magnetic_order": "antiferromagnetic", "kind_of_order_is_decided_in_this_method": true, "net_moment_μB_per_formula_unit": 0.0, "site_moments_μB": {"Cu": [0.73, -0.73], "O1": [0.04, -0.04], "O2": [0.05, -0.05], "O3": [0.06, -0.06], "O5": [0.03, -0.03]}, "list_of_orders": [{"order": "spins opposed in all of the Cu–Cu pairs at 3.27 Å, none at 5.18 Å and none at 5.35 Å", "energy_meV_per_magnetic_atom": -3.1}, {"order": "the ground state's order (spins opposed in all of the Cu–Cu pairs at 3.27 Å, none at 5.18 Å and all at 5.35 Å)", "energy_meV_per_magnetic_atom": -3.0}, {"order": "spins opposed in none of the Cu–Cu pairs at 3.27 Å, all at 5.18 Å and none at 5.35 Å", "energy_meV_per_magnetic_atom": -2.1}, {"order": "spins opposed in none of the Cu–Cu pairs at 3.27 Å, all at 5.18 Å and all at 5.35 Å", "energy_meV_per_magnetic_atom": -2.0}, {"order": "parallel spins", "energy_meV_per_magnetic_atom": 0}]}, "ground_state": {"method": "r²SCAN+U", "program": "dft", "energy_above_hull_meV_per_atom": 0}, "notes_on_the_results": {"notes": ["By their coarse meshes of k-points, the list's energies can be several meV off.", "Spins are opposed in all of the Cu–Cu pairs at 3.27 Å. The spins form alternating (1 1 −2) layers, 1.6 to 1.8 Å apart.", "This is the lowest state found from 14 collinear starts. The list's distances and energies, per Cu, are from rougher runs with fewer k-points, on the structure relaxed from parallel spins. With the full k-points, and relaxed only where that promised a gain, this state lies 3.0 meV per Cu below parallel spins. Relaxing this order promised next to no gain, so its structure is the one to which the parallel start relaxed. The order that is lowest in the list has no final run to set against this one, so the pattern of the opposed spins is in doubt. The list leaves out further states, from −1.9 up.", "The electrons with a U may settle in several states, and this is the lowest that a search found in this cell."]}}